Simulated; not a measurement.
{"formula": "Ag2CdSnTe4", "space_group": "I-42m", "property": "orbital make-up of the electronic states", "method": {"name": "r²SCAN+rVV10, with Löwdin's projections of the states", "program": "our DFT code", "known_error": "In our tests on 61 crystals, our DFT code and VASP agreed within 0.05 eV on a centre and 1 point on a share nine times in ten, but another choice of orbitals often changes a share by 10 to 60% of itself, and typically moves a centre by 0.1 eV, or by 0.3 for an early metal's d and 0.7 for a metal's p."}, "notes": ["Our DFT code projects the states on free atoms' orbitals, made orthogonal by Löwdin's method, and our own script averages over energy, so counts and shares are approximate.", "A shell's centre is the mean energy of the middle 80% of its filled states, over all its element's atoms, and its marks are the means around their 10% and 90% points. Its count includes its share of the bonds, so a formally empty shell has one too.", "In our tests against measurement (in arXiv:1505.05245 and arXiv:2007.11150), r²SCAN put the d states of Zn and Cd 1.6 to 3.2 eV too high.", "Energies are from the valence-band top, and states are counted down to −12 eV, or −17 for Cd 4d, Sn 5s, Sn 5p, Te 5s and Te 5p. A shell may have gaps between its marks, so its centre is a mean and needn't be a level. Weight in a distant band can pull a mark far out, and the centre too.", "The shares of the highest filled and the lowest empty state are means over any states that are degenerate with them. Those within 0.3 eV can differ, since a flatter band nearby can outweigh that state.", "The rest of the states lies in shells that aren't named, such as most elements' outer s, or in no orbital, as between the atoms. Most metals' empty p shells aren't projected on, so their neighbours' counts and shares take in part of that weight.", "These states are calculated without spin–orbit coupling, which would split Sn 5p and Te 5p, and could mix or swap the make-up of the band edges.", "The remaining notes are on the crystal's structure and ground state.", "r²SCAN+rVV10 puts Cu's and Ag's filled d levels too high, so such a compound's gap is typically 0.6 to 1.1 eV too narrow, and can close.", "With spin–orbit coupling a gap in r²SCAN+rVV10 is usually too narrow, so it needn't be nearer the real one than the gap without."], "caution": "Some of these results are doubtful; see the notes after them.", "values": {"filled_shells": {"Ag 4d": {"electrons_per_atom": 9.9, "centre_eV": -4.0, "lower_mark_eV": -4.7, "upper_mark_eV": -2.2}, "Cd 4d": {"electrons_per_atom": 10.0, "centre_eV": -8.84, "lower_mark_eV": -8.9, "upper_mark_eV": -8.8}, "Sn 5s": {"electrons_per_atom": 1.4, "centre_eV": -8.3, "lower_mark_eV": -12.2, "upper_mark_eV": -5.7}, "Sn 5p": {"electrons_per_atom": 2.2, "centre_eV": null, "lower_mark_eV": null, "upper_mark_eV": -2.0}, "Te 5s": {"electrons_per_atom": 1.8, "centre_eV": -11.38, "lower_mark_eV": -12.1, "upper_mark_eV": -7.4}, "Te 5p": {"electrons_per_atom": 4.6, "centre_eV": -2.7, "lower_mark_eV": -5.1, "upper_mark_eV": -0.7}}, "shares_within_0.3_eV_of_the_valence_band_top_percent": {"Te 5p": 79, "Ag 4d": 16, "Sn 5p": 1, "Cd 4d": 1, "the rest": 3}, "shares_within_0.3_eV_of_the_conduction_band_bottom_percent": {"Te 5p": 46, "Sn 5s": 22, "Te 5s": 10, "Ag 4d": 3, "Sn 5p": 1, "the rest": 19}, "shares_of_the_highest_filled_state_percent": {"Te 5p": 81, "Ag 4d": 16, "Cd 4d": 1, "the rest": 2}, "shares_of_the_lowest_empty_state_percent": {"Te 5p": 30, "Sn 5s": 20, "Te 5s": 18, "Ag 4d": 2, "the rest": 29}}, "structure": {"cell": {"a": 6.415, "c": 12.946}, "sites": [["Ag", "4d", 0, 0.5, 0.25], ["Cd", "2a", 0, 0, 0], ["Sn", "2b", 0, 0, 0.5], ["Te", "8i", 0.2457, 0.2457, 0.3712]], "relaxed_in": "r²SCAN+rVV10", "starting_structure": "a calculated one, made by putting other elements into a structure from the Materials Project or the Crystallography Open Database and relaxing it with the learned potential PET-OMat"}, "ground_state": {"method": "r²SCAN+rVV10", "program": "our DFT code", "energy_above_hull_meV_per_atom": 26, "magnetic_order": "none"}, "notes_on_the_results": {"notes": ["Part of Sn 5p lies far down, among the s bands, which pull its lower mark down to −11.4 eV, and can pull its centre too, which comes out at −4.61 eV, so neither is given as a value.", "At the conduction-band bottom the band is so light that few k-points lie near it, so the shares within 0.3 eV of it may be off by 10 points."]}, "run_times": {"this_property": ["Our DFT code, r²SCAN+rVV10 single point with density of states (8 atoms, 5×5×5 k-mesh, 10×10×10 k-mesh for the density of states): 22 s on 16 vCPUs (AMD EPYC)."]}}